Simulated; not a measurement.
{"formula": "Li(O2)4", "space_group": "R-3m", "property": "optical response and colour of a metal", "method": {"name": "r²SCAN", "program": "dft", "known_error": "In our tests on 21 metals, its reflectance near 633 nm missed the measured one by 4 percentage points in the median, but by 19 to 28 in copper, TiN and AuAl₂, and in an earlier test by 38 in VN."}, "notes": ["The spectrum is that of independent particles, without local fields or spin–orbit coupling. The free electrons' damping isn't calculated, but taken as 0.1 eV. The transitions between bands are smeared by 0.1 eV, and their lifetimes, which would smooth peaks and dips, are left out.", "A reflectance is a flat surface's at normal incidence, and the colour is that of its mirror reflection in daylight. They and ε are means over polarisations. The film is free-standing and has that mean ε, and the sunlight is AM1.5G. The sphere is far smaller than the wavelength, and a value for a range is a mean over photon energy. The dip is the lowest clear local minimum from 390 to 750 nm, and its place is only rough.", "These are the figures of the magnetic order that is given, and can change much with that order. The plasma energy and colour can be far off if the moments are false.", "The remaining notes are on the crystal's structure and ground state.", "r²SCAN can give a metal moments that are too large, or that the real one lacks, and can choose the wrong order."], "caution": "Some of these results are doubtful; see the notes after them.", "structure": {"cell": {"a": 5.764, "c": 11.387}, "sites": [["Li", "3a", 0, 0, 0], ["O", "6c", 0, 0, 0.4472], ["O", "18h", 0.1661, 0.8339, 0.7789]], "relaxed_in": "r²SCAN", "starting_structure": "a calculated one from the Materials Project"}, "values": {"unscreened_plasma_energy_of_free_electrons_eV": null, "polarisation_of_plasmon_and_onset": "none, as they are those of the mean ε", "lowest_plasmon_eV": null, "interband_onset_eV": null, "reflectance_percent": {"450 nm": 11, "550 nm": 7, "633 nm": 3, "650 nm": 3}, "permittivity_at_633_nm": {"ε1": 1.9, "ε2": 0.02}, "dip_in_reflectance": {"wavelength_nm": 650, "reflectance_percent": 3}, "interband_ε2": {"0.5 eV": 14, "0.75 eV": 7.7, "1 eV": 3.3, "1.25 eV": 0.83, "1.5 eV": 0.09, "2 eV": 0.01, "3 eV": 1.9, "5 eV": 0.0}, "colour_CIELAB": {"L*": 30, "a*": -3, "b*": -17, "C*": 17}, "sunlight_absorbed_by_an_opaque_piece_percent": 72, "daylight_through_a_10_nm_film_percent": 95, "width_of_hyperbolic_range_eV": 0.56, "absorption_of_a_small_sphere_in_water_um2_per_um3": {"400 to 700 nm": 7.4, "700 to 1350 nm": 18}, "mean_interband_ε2_from_800_to_2500_nm": 4.6}, "ground_state": {"method": "r²SCAN", "program": "dft", "energy_above_hull_meV_per_atom": 56, "magnetic_order": "ferrimagnetic", "kind_of_order_is_decided_in_this_method": false}, "notes_on_the_results": {"notes": ["In this method it is a semimetal, whose few free carriers depend on how the Fermi level is smeared. Their plasma energy comes out about 0.4 eV (0.5 across c and 0.0 along c), which is too rough to count as a value, and the plasmon gets none either.", "Up to 8 eV, the mean ε₂ of the transitions between bands has local peaks of 2.2 at 2.9 eV, 10 at 6.9 eV and 5.3 at 7.7 eV. It is already over 1 at 0.3 eV, the lowest energy that is looked at, so no onset is given. But it falls under 1 higher up. Counting only energies below 5 eV, it stays there longest from 3.66 eV, and that stretch ends at 6.67 eV.", "At 633 nm, depending on the polarisation, it reflects 0% across c and 9% along c, a contrast of 9 points.", "Between 0.5 and 5 eV, a small sphere of it in water absorbs with its most prominent peak at 1.28 eV, where its cross-section for each volume is 89 μm² per μm³ and ε is −3.2 + 0.82i for the polarisation that absorbs most. The sphere's plasmon needs ε₁ near −3.5 and a small ε₂.", "From 1.08 eV to 1.64 eV the crystal is hyperbolic: ε₁ is negative for one polarisation and positive for another, and in both larger in size than ε₂. The loss matters least at 1.48 eV, where ε is −0.96 + 0.13i across c and 3.4 + 0.06i along c. Its lower end is set by the negative ε₁, and just beyond it ε is −4.3 + 4.5i across c. Its upper end is set by the negative ε₁, and just beyond it ε is −0.05 + 0.05i across c. The next widest such range is from 7.09 to 7.36 eV.", "The remaining notes are on the crystal's structure and ground state.", "The crystal's relaxation began in space group Cm with 9 atoms in the primitive cell, and ended within 0.03 Å of the higher symmetry of space group R-3m.", "The magnetic order is undecided, since the lowest states are too close to rank with confidence.", "The crystal's O₂ or O₃ groups have unpaired electrons, which r²SCAN spreads into a band. The superoxides of K, Rb and Cs are really insulators (Kováčik et al., 2012, arXiv:1206.1423), and this crystal may well be one too."]}, "run_times": {"this_property": ["r²SCAN single point with independent-particle optics (9 atoms, 384 k-points, 36 empty bands, spin-polarised): 6.0 min on 16 vCPUs (AMD EPYC)."]}}